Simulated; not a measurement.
{"formula": "Rb3MnIn3Br8", "space_group": "R-3m", "property": "orbital make-up of the electronic states", "method": {"name": "r²SCAN+U+rVV10 (U = 1.7 eV on Mn), with Löwdin's projections of the states", "program": "our DFT code", "known_error": "In our tests on eleven compounds of Cr to Ni, VASP's U, which acts on other orbitals than our DFT code's, gave the d states 1 to 9 points more of the valence edge, in one made the lowest empty state another band's, and moved the d states' centre up by up to 0.4 eV and the anion's p down by up to 0.6 in the five where those were compared, while another choice of orbitals often changes a share by 10 to 60% of itself."}, "notes": ["Our DFT code projects the states on free atoms' orbitals, made orthogonal by Löwdin's method, and our own script averages over energy, so counts and shares are approximate.", "A shell's centre is the mean energy of the middle 80% of its filled states, over all its element's atoms, and its marks are the means around their 10% and 90% points. Its count includes its share of the bonds, so a formally empty shell has one too.", "Energies are from the valence-band top, and states are counted down to −12 eV, or −17 for Rb 4p, In 5s, In 5p and Br 4p. A shell may have gaps between its marks, so its centre is a mean and needn't be a level. Weight in a distant band can pull a mark far out, and the centre too.", "The U lowers the filled states of the shell that it acts on and raises the empty ones, so these figures depend on its size.", "The shares of the highest filled and the lowest empty state are means over any states that are degenerate with them. Those within 0.3 eV can differ, since a flatter band nearby can outweigh that state.", "The rest of the states lies in shells that aren't named, such as most elements' outer s, or in no orbital, as between the atoms. Most metals' empty p shells aren't projected on, so their neighbours' counts and shares take in part of that weight.", "These states are calculated without spin–orbit coupling, which would split Br 4p, In 5p and Rb 4p.", "The remaining notes are on the crystal's structure and ground state.", "In our tests on five chlorides and bromides, the gap in r²SCAN with a U was up to 1.5 eV too narrow.", "r²SCAN+U+rVV10 can choose the wrong magnetic order, or give one to a crystal that really has none."], "caution": "The crystal's structure or ground state is in some doubt; see the notes after the results.", "structure": {"cell": {"a": 9.289, "c": 23.287}, "sites": [["Rb", "9d", 0.5, 0, 0.5], ["Mn", "3a", 0, 0, 0], ["In", "9e", 0.5, 0, 0], ["Br", "6c", 0, 0, 0.2529], ["Br", "18h", 0.1398, 0.8602, 0.0671]], "relaxed_in": "r²SCAN+U+rVV10 (U = 1.7 eV on Mn)", "starting_structure": "a calculated one from the Alexandria database"}, "values": {"filled_shells": {"Rb 4p": {"electrons_per_atom": 6.0, "centre_eV": -10.24, "lower_mark_eV": -10.3, "upper_mark_eV": -10.2}, "Mn 3d": {"electrons_per_atom": 5.2, "centre_eV": -3.65, "lower_mark_eV": -4.2, "upper_mark_eV": -1.5}, "In 5s": {"electrons_per_atom": 1.9, "centre_eV": -2.24, "lower_mark_eV": -4.2, "upper_mark_eV": -0.1}, "In 5p": {"electrons_per_atom": 0.8, "centre_eV": null, "lower_mark_eV": null, "upper_mark_eV": -1.8}, "Br 4p": {"electrons_per_atom": 5.6, "centre_eV": -2.18, "lower_mark_eV": -3.6, "upper_mark_eV": -1.0}}, "shares_within_0.3_eV_of_the_valence_band_top_percent": {"Br 4p": 53, "In 5s": 44, "Mn 3d": 1, "the rest": 2}, "shares_within_0.3_eV_of_the_conduction_band_bottom_percent": {"In 5p": 73, "Br 4p": 6, "Mn 3d": 1, "the rest": 19}, "shares_of_the_highest_filled_state_percent": {"Br 4p": 54, "In 5s": 45, "the rest": 1}, "shares_of_the_lowest_empty_state_percent": {"In 5p": 71, "Br 4p": 5, "the rest": 24}, "other_spins_edge_below_the_valence_band_top_eV": 0.01, "other_spins_edge_above_the_conduction_band_bottom_eV": 0.04, "top_and_bottom_have_opposite_spins": true}, "ground_state": {"method": "r²SCAN+U+rVV10", "program": "our DFT code", "energy_above_hull_meV_per_atom": 76, "magnetic_order": "ferromagnetic", "kind_of_order_is_decided_in_this_method": false}, "notes_on_the_results": {"notes": ["Part of In 5p lies far down, among the s bands, which pull its lower mark down to −14.4 eV, and can pull its centre too, which comes out at −4.14 eV, so neither is given as a value.", "The highest energy at which Rb 4p holds most of the states is −10.13 eV, and the next band begins 5.70 eV above that.", "The remaining notes are on the crystal's structure and ground state.", "The magnetic order is undecided, since the lowest states are too close to rank with confidence. The spins lie 9.3 Å or more apart and hardly couple, so they would be paramagnetic at all but the lowest temperatures."]}, "run_times": {"this_property": ["Our DFT code, r²SCAN+U+rVV10 single point with density of states (15 atoms, 4×4×4 k-mesh, 8×8×8 k-mesh for the density of states, spin-polarised): 78 s on 16 vCPUs (Intel Xeon)."]}}